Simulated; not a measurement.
{"step": "Mo(NH3)(CO)3* → Mo(NH3)(CO)2* + CO*", "face": "β-Mo₂N(001)", "about": "Part of a network of reactions for the thermal atomic layer deposition of Mo2N on itself. In rev-vdW-DF2 it had the lowest surface energy of 12 endings with the film's own formula, of 8 low-index faces that aren't polar, each in its smallest cell. In rev-vdW-DF2's tests of this slab with Cl, CO and an adatom, a finer k-mesh than the energies' moved an energy of adsorption by up to 0.03 eV (1.3%), a wider cell (where the site was the same) by 0.01 eV (0.4%), and more held layers by 0.01 eV (0.6%), where the percentages are of those energies' mean size. In rev-vdW-DF2 3.5% of the bulk crystal's phonon modes are imaginary, down to 125i cm⁻¹, so it may distort, though this slab didn't. By that functional's static energies this ending would take up more N wherever the film is stable, so a lone fragment here binds to a face that would probably be partly covered. Vibrations are taken on a rigid slab, so by the reduced mass the stretch of a bond to one of its N, other than H's, can be a quarter or more too low. The film is taken to be this form of the crystal, though it may grow in another, or be amorphous.", "method": "Plane-wave PAW DFT in our DFT code. rev-vdW-DF2 made the structures and vibrations, from starts that learned potentials proposed, and r²SCAN+rVV10, optB88-vdW and RPBE are single points on those structures. optB88-vdW is close kin to rev-vdW-DF2, so their agreement shows little, and RPBE has no dispersion, so it binds large fragments too weakly. A star marks what is adsorbed. Each fragment is alone in its cell on a clean face, where a film that grows is crowded and rough. Energies are electronic, with no zero-point energy unless they say so. The slab is Mo72N36, with its lowest 72 atoms held, in a cell of 1.08 nm² by 27.5 Å, with a dipole correction. Its k-mesh is 2×2 shifted for structures and 3×3 shifted for energies, which are extrapolated from a Gaussian smearing of 0.2 eV. Each energy had a search for lower electronic states. rev-vdW-DF2's also tested for a magnet, and the other methods have spin only where it found one. Wavenumbers are with the slab held still, so by the reduced mass the stretch of a bond to one of its atoms is too low, by up to about half where that atom is much the lighter. Reactants and products are each at their lowest found, and apart, from runs that aren't among those timed here. Atoms count as bonded within 1.22 times the sum of their covalent radii plus 0.1 Å, and hollows of different stacking aren't told apart.", "search": "The learned potential PET-MAD began 18 scans and 40 guesses with the bonds half made, and refined the lowest, which it also tried at 24 other places. Another learned potential climbed from 32 copies of the lowest tops. DFT tried 4 of the lowest paths, and a lower one may exist. Moves between sites and conformers are taken to be faster than the step. One calculator jumped between all these structures, which is the likely cause of any warning on its trajectory's energy.", "known_errors": ["Against 15 barriers of small molecules on Ru, Rh, Ir and NiAl, derived from measurements (three are those of functionals that match molecular beams, one of them RPBE), the mean absolute error was 0.41 eV (46% of the mean size) in rev-vdW-DF2, 0.50 (55%) in r²SCAN+rVV10, 0.35 (39%) in optB88-vdW and 0.16 (18%) in RPBE. On average rev-vdW-DF2 put the 7 from the gas 0.56 eV (77%) too low, the 5 splittings on the surface 0.29 eV (31%) too low and the 3 recombinations 0.28 eV (22%) too high. In rev-vdW-DF2, 29 differences between them of over 0.2 eV (0.87 on average) were 58% off, and 86% had the right sign. So rev-vdW-DF2 missed our pass mark (0.2 eV and 25%, with differences under 50% off and 85% right in sign). RPBE met it. Trends between faces are barely tested. No measured case had a halogen, a precursor or a large ligand, or was on Mo or a silicide.", "In all 26 whole reactions that were checked against tabulated enthalpies (of metal halides, carbonyls and RuO₄), all four methods put the way from the gaseous precursor to the film too far uphill, by a mean 1.6 to 1.9 eV a molecule (47% to 57% of the mean size). Their spread doesn't show this error, and how it's shared among the steps is unknown.", "A random 162 steps were searched again on PET-MAD alone, about three times as hard and from another seed. In rev-vdW-DF2 its top was over 0.1 eV lower (about 14% of a typical barrier) in 24, and that much higher in 11. Only 10 of the lower ones were converged saddles that lead to the products, and those were at most 0.5 eV lower.", "As a test of the program alone, VASP made r²SCAN+rVV10 single points on the same structures for 1099 steps of smaller fragments without spin. Its barriers differed from our DFT code's by a mean 0.004 eV (0.6% of their mean size), and by at most 0.03."], "outcome": "On the lowest proposed path DFT couldn't converge this step's saddle, so the barrier is only an estimate, which may be too high or too low. The top is no stationary point: DFT relaxed it with its reacting coordinates held where PET-MAD's path was highest, and with springs on any other bond within the adsorbate that was about to part. ", "reaction_energy_eV": {"rev-vdW-DF2": -0.57, "r²SCAN+rVV10": -0.57, "optB88-vdW": -0.5, "RPBE": -0.55, "range": "0.07 eV, 13% of their mean size (0.07 eV without RPBE)", "signs": "agree"}, "in_rev-vdW-DF2": {"apart": {"Mo(NH3)(CO)3*": "Mo to 4 Mo and 1 N; C to 2 Mo (×2); O to 2 Mo (×2); C to 1 Mo", "Mo(NH3)(CO)2*": "Mo to 3 Mo and 1 N; C to 2 Mo (×2); O to 2 Mo (×2)", "CO*": "C to 4 Mo; O to 1 Mo"}, "at_the_top": {"bonds_to_the_slab_Å": {"Mo1–N(s)": [2.1], "Mo1–Mo(s)": [2.73, 2.79, 2.99, 3.11], "C2–Mo(s)": [2.08, 2.12, 2.67], "O3–Mo(s)": [2.24, 2.36], "C4–Mo(s)": [2.1, 2.29], "O5–Mo(s)": [2.23, 2.35], "C6–Mo(s)": [1.96]}, "own_bonds_Å": {"Mo1–C2": 2.57, "C2–O3": 1.34, "Mo1–C4": 2.07, "C4–O5": 1.35, "Mo1–C6": 2.17, "Mo1–O7": 2.19, "C6–O7": 1.25, "Mo1–N8": 2.24}, "bader_charge_e": -2.01, "bader_charges_e": {"Mo1": 1.27, "C2": -0.12, "O3": -1.12, "C4": -0.17, "O5": -1.11, "C6": 0.23, "O7": -1.14, "N8": -1.04}, "work_function_eV": {"clean": 4.15, "with_it": 3.41}, "d_band_centre_of_the_bonded_atoms_when_clean_eV": -0.3, "largest_move_of_a_slab_atom_Å": 0.37, "wavenumbers_cm-1": "33 51 68 82 108 148 183 208 218 243 280 301 308 358 392 396 418 449 452 483 524 571 602 629 1075 1087 1187 1472 1594 1598 3340 3440 3449", "structure_Å": "Mo1 0.00 0.00 1.70; C2 -2.42 0.38 0.92; O3 -3.67 0.38 1.39; C4 0.10 -1.97 1.07; O5 0.08 -3.29 1.37; C6 1.34 1.70 1.89; O7 0.99 1.41 3.05; N8 -0.88 -0.82 3.58; H9 -0.92 -0.13 4.34; H10 -0.37 -1.64 3.93; H11 -1.84 -1.12 3.38; Mo(s) 1.45 -1.15 -0.31; Mo(s) -1.54 1.79 -0.33; N(s) -0.02 0.37 -0.37; Mo(s) 1.55 1.87 -0.05; Mo(s) -1.60 -1.20 -0.25; Mo(s) -4.43 1.73 -0.24; Mo(s) -4.46 -1.05 -0.30; Mo(s) -1.42 -4.08 -0.26; Mo(s) 1.41 -4.05 -0.24"}}, "doubts": ["Some of these results are doubtful; see the notes after them."], "notes_on_the_results": {"doubts": ["Mo(NH3)(CO)2* moves an atom of the slab by 1.14 Å, so it doesn't simply lie on the face as that was cut."]}, "run_times": ["a search for a fragment's poses with the learned potential PET-MAD (119 atoms): 2,212 s on 16 vCPUs (AMD EPYC).", "a search for a step's saddles with the learned potential PET-MAD (119 atoms): 3,245 s on 16 vCPUs (AMD EPYC).", "rev-vdW-DF2 search for a saddle and its ends in our DFT code, with the learned potential PET-MAD choosing the steps, 2 runs (119 atoms): 557 to 5,809 s each on 16 vCPUs (AMD EPYC, Intel Xeon).", "rev-vdW-DF2 relaxation of a slab in our DFT code (108 atoms): 56 s on 16 vCPUs (AMD EPYC).", "rev-vdW-DF2 single point on a slab in our DFT code, with a search for lower electronic states, 3 runs (108 to 119 atoms): 31 to 1,487 s each on 16 vCPUs (AMD EPYC, Intel Xeon).", "r²SCAN+rVV10 single point on a slab in our DFT code, with a search for lower electronic states, 2 runs (108 to 119 atoms): 227 to 645 s each on 16 vCPUs (AMD EPYC, Intel Xeon).", "optB88-vdW single point on a slab in our DFT code, with a search for lower electronic states, 2 runs (108 to 119 atoms): 95 to 112 s each on 16 vCPUs (Intel Xeon).", "RPBE single point on a slab in our DFT code, with a search for lower electronic states, 2 runs (108 to 119 atoms): 65 to 122 s each on 16 vCPUs (AMD EPYC, Intel Xeon).", "searches for saddles and their ends with a learned potential, and not DFT (119 atoms): 33 s on one shared H100.", "rev-vdW-DF2 force constants of an adsorbate by finite differences in our DFT code, 2 runs (119 atoms): 740 to 841 s each on 16 vCPUs (AMD EPYC)."]}